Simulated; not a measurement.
{"formula": "RbCoAsF6", "space_group": "P1", "property": "orbital make-up of the electronic states", "method": {"name": "r²SCAN+U (U = 2.3 eV on Co), with Löwdin's projections of the states", "program": "our DFT code", "known_error": "In our tests on eleven compounds of Cr to Ni, VASP's U, which acts on other orbitals than our DFT code's, gave the d states 1 to 9 points more of the valence edge, in one made the lowest empty state another band's, and moved the d states' centre up by up to 0.4 eV and the anion's p down by up to 0.6 in the five where those were compared, while another choice of orbitals often changes a share by 10 to 60% of itself."}, "notes": ["Our DFT code projects the states on free atoms' orbitals, made orthogonal by Löwdin's method, and our own script averages over energy, so counts and shares are approximate.", "A shell's centre is the mean energy of the middle 80% of its filled states, over all its element's atoms, and its marks are the means around their 10% and 90% points. Its count includes its share of the bonds, so a formally empty shell has one too.", "What a shell has below the lowest energy that is counted, as in the 2s bands of N, O and F, is left out, so its count can be short.", "Energies are from the valence-band top, and states are counted down to −12 eV, or −17 for Rb 4p and As 4s. A shell may have gaps between its marks, so its centre is a mean and needn't be a level. Weight in a distant band can pull a mark far out, and the centre too.", "The U lowers the filled states of the shell that it acts on and raises the empty ones, so these figures depend on its size.", "The shares of the highest filled and the lowest empty state are means over any states that are degenerate with them. Those within 0.3 eV can differ, since a flatter band nearby can outweigh that state.", "The rest of the states lies in shells that aren't named, such as most elements' outer s, or in no orbital, as between the atoms. Most metals' empty p shells aren't projected on, so their neighbours' counts and shares take in part of that weight.", "These states are calculated without spin–orbit coupling, which would split Rb 4p.", "The remaining notes are on the crystal's structure and ground state.", "In our tests on five chlorides and bromides, the gap in r²SCAN with a U was up to 1.5 eV too narrow. We have tested no fluoride, whose gap may be several eV too narrow.", "r²SCAN+U can choose the wrong magnetic order, or give one to a crystal that really has none.", "With a U, an order of the d orbitals can distort a crystal far more than it really does."], "caution": "The crystal's structure or ground state is in some doubt; see the notes after the results.", "values": {"filled_shells": {"Rb 4p": {"electrons_per_atom": 6.0, "centre_eV": -8.75, "lower_mark_eV": -8.9, "upper_mark_eV": -8.5}, "Co 3d": {"electrons_per_atom": 7.1, "centre_eV": -2.39, "lower_mark_eV": -5.3, "upper_mark_eV": -0.3}, "As 4s": {"electrons_per_atom": 1.6, "centre_eV": -7.66, "lower_mark_eV": -10.8, "upper_mark_eV": -1.1}, "As 4p": {"electrons_per_atom": 1.3, "centre_eV": -5.46, "lower_mark_eV": -6.7, "upper_mark_eV": -1.6}, "F 2p": {"electrons_per_atom": 5.6, "centre_eV": -4.08, "lower_mark_eV": -6.4, "upper_mark_eV": -1.9}}, "shares_within_0.3_eV_of_the_valence_band_top_percent": {"Co 3d": 75, "F 2p": 22, "As 4s": 1, "As 4p": 1, "the rest": 1}, "shares_within_0.3_eV_of_the_conduction_band_bottom_percent": {"Co 3d": 92, "F 2p": 5, "As 4p": 1, "the rest": 3}, "shares_of_the_highest_filled_state_percent": {"Co 3d": 68, "F 2p": 27, "As 4s": 3, "As 4p": 1, "the rest": 1}, "shares_of_the_lowest_empty_state_percent": {"Co 3d": 94, "F 2p": 4, "As 4p": 1, "the rest": 1}, "other_spins_edge_below_the_valence_band_top_eV": 0.73, "other_spins_edge_above_the_conduction_band_bottom_eV": 0.79, "top_and_bottom_have_opposite_spins": false}, "structure": {"cell": {"a": 5.908, "b": 5.986, "c": 9.157, "alpha": 93.29, "beta": 83.11, "gamma": 97.08}, "sites": [["Rb", "1a", 0, 0, 0], ["Rb", "1a", 0.518, 0.9933, 0.4386], ["Co", "1a", 0.5247, 0.439, 0.1165], ["Co", "1a", 0.9888, 0.5776, 0.6549], ["As", "1a", 0.4399, 0.5325, 0.786], ["As", "1a", 0.9887, 0.5472, 0.3272], ["F", "1a", 0.1324, 0.3885, 0.8064], ["F", "1a", 0.1595, 0.7811, 0.2485], ["F", "1a", 0.1947, 0.3668, 0.1789], ["F", "1a", 0.2131, 0.5188, 0.4477], ["F", "1a", 0.2574, 0.7876, 0.7094], ["F", "1a", 0.375, 0.6774, 0.957], ["F", "1a", 0.5064, 0.3081, 0.9053], ["F", "1a", 0.6675, 0.206, 0.1829], ["F", "1a", 0.709, 0.6927, 0.194], ["F", "1a", 0.7685, 0.6839, 0.8188], ["F", "1a", 0.7916, 0.3319, 0.5779], ["F", "1a", 0.8951, 0.7579, 0.4845]], "relaxed_in": "r²SCAN+U (U = 2.3 eV on Co)", "starting_structure": "a calculated one from the Alexandria database"}, "ground_state": {"method": "r²SCAN+U", "program": "our DFT code", "energy_above_hull_meV_per_atom": 114, "magnetic_order": "ferromagnetic", "kind_of_order_is_decided_in_this_method": false}, "notes_on_the_results": {"notes": ["The highest energy at which Rb 4p holds most of the states is −8.62 eV, and the next band begins 1.80 eV above that.", "The remaining notes are on the crystal's structure and ground state.", "The crystal's relaxation began in space group P1 with 9 atoms in the primitive cell, and didn't keep that symmetry.", "The magnetic order is undecided, since the lowest states are too close to rank with confidence.", "The electrons with a U may settle in several states, and this is the lowest that a search found in this cell."]}, "run_times": {"this_property": ["Our DFT code, r²SCAN+U single point with density of states (36 atoms, 45 k-points, 360-point k-mesh for the density of states, spin-polarised): 29 min on 16 vCPUs (Intel Xeon)."]}}